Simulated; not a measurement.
{"formula": "AlUTiO6", "space_group": "P-31c", "property": "relaxed structure and formation energy", "method": {"name": "r²SCAN+U (U = 1 eV on uranium and 1.4 eV on Ti)", "program": "dft", "known_error": "On oxides and halides of Ce and uranium in our tests, it missed measured formation enthalpies by 0.04 eV per atom on average."}, "notes": ["A learned potential took the relaxation's first steps, and DFT finished it. No distortion of lower symmetry was looked for, except any that an order of spins or orbitals brings, so the crystal may be unstable against one.", "The values with spin–orbit coupling rest on a further run, with no atom moved and the spins started along c. All the others leave it out.", "The hull is built from a list of measured and predicted phases of these elements, in the same method. Most of those were relaxed by a learned potential and then loosely by DFT, which in a few left the potential's cell as it was.", "The energies of the metals with a U, and of O₂, F₂ and Cl₂, each have a shift that is fitted to measured formation enthalpies.", "Our list of phases has no other structure of this formula, so none was compared.", "The moments on uranium are the spins alone, without the orbital moment, which opposes the spin and is usually as large or larger. The real moments on uranium, and their order, may be quite different, or they may vanish.", "Uranium has no stable isotope, so this crystal is radioactive.", "The formation energy isn't corrected for spin–orbit coupling.", "In our tests on UO₂, CeO₂ and CeF₃, the gap in r²SCAN+U was about 1 to 3 eV too narrow (against the measured gaps in Chen and Kaltsoyannis, J. Phys. Chem. C 126, 11426, 2022; Lukens et al., Chemical Science, 2023; and Itoh et al., Journal of Luminescence, 2009).", "With spin–orbit coupling a gap in r²SCAN+U is usually too narrow, so it needn't be nearer the real one than the gap without.", "r²SCAN+U can choose the wrong magnetic order, or give one to a crystal that really has none."], "caution": "Some of these results are doubtful; see the notes after them.", "values": {"formation_energy_eV_per_atom": -3.391, "energy_above_hull_meV_per_atom": 5, "band_gap_eV": 2.26, "gap_is_direct": false, "least_direct_gap_eV": 2.35, "density_g_per_cm3": 6.73, "volume_Å3_per_atom": 11.21, "magnetic_order": "antiferromagnetic", "kind_of_order_is_decided_in_this_method": true, "net_moment_μB_per_formula_unit": 0.0, "band_gap_with_spin_orbit_eV": 2.08, "dimensions_of_bonding": 3, "is_polar": false, "nearest_neighbours_Å": {"Al–O": 1.9, "Ti–O": 1.96, "U–O": 2.18}, "neighbours": {"Al": "6 O at 1.90 Å [AlO₆ octahedron, angles 85 to 92°]", "U": "6 O at 2.18 Å [UO₆ octahedron]", "Ti": "6 O at 1.96 Å [TiO₆ octahedron, angles 82 to 94°]", "O": "1 Al at 1.90 Å, 1 Ti at 1.96 Å and 1 U at 2.18 Å"}, "shortest_distances_of_other_pairs_Å": {"Al–Ti": 2.87, "Al–U": 3.71, "U–Ti": 3.71}, "lowest_mixture_of_other_formulas": [{"formula": "U2O5", "space_group": "C2/c", "share_of_atoms": 0.389, "formation_energy_eV_per_atom": -3.477, "structure_is_by_analogy": true}, {"formula": "TiO2", "space_group": "I4_1/amd", "share_of_atoms": 0.333, "formation_energy_eV_per_atom": -3.301, "structure_is_from": "the Materials Project"}, {"formula": "Al2O3", "space_group": "R-3c", "share_of_atoms": 0.278, "formation_energy_eV_per_atom": -3.397, "structure_is_from": "the Materials Project"}], "energy_above_that_mixture_meV_per_atom": 5}, "structure": {"cell": {"a": 4.978, "c": 9.406}, "sites": [["Al", "2c", "1/3", "2/3", 0.25], ["U", "2b", 0, 0, 0], ["Ti", "2d", "2/3", "1/3", 0.25], ["O", "12i", 0.0081, 0.356, 0.1378]], "relaxed_in": "r²SCAN+U (U = 1 eV on uranium and 1.4 eV on Ti)", "before_relaxation": {"source": "a calculated one from the Alexandria database", "space_group": "P-31c", "cell": {"a": 5.013, "c": 9.462}, "sites": [["Al", "2c", "1/3", "2/3", 0.25], ["U", "2b", 0, 0, 0], ["Ti", "2d", "2/3", "1/3", 0.25], ["O", "12i", 0.0079, 0.3542, 0.1374]]}}, "notes_on_the_results": {"notes": ["Through its 6 O, Al shares edges with 3 Ti, and corners with 6 U. Through its 6 O, U shares corners with 6 Al and 6 Ti. Through its 6 O, Ti shares edges with 3 Al, and corners with 6 U.", "The formation energy is relative to fcc Al, uranium's fitted energy, Ti's fitted energy and O₂'s fitted energy.", "The TiO₂ in the mixture lies 8 meV per atom below its usual form, which is in space group P4_2/mnm (COD 9001681).", "Occupations of the f and d shells' natural orbitals, out of 1 for each spin, with U = 1.4 eV on Ti and 1 eV on uranium: U, majority 0.99, 0.22 × 2, 0.21, 0.08 × 2, 0.05 and minority 0.16 × 2, 0.15, 0.07 × 2, 0.05, 0.01; Ti, 0.30 × 2, 0.15 × 3 in both spins. These 5f orbitals are found without spin–orbit coupling, which would mix them, so the real states are combinations of them.", "The electrons with a U may settle in several states, and this is the lowest that a search found in this cell.", "The band gap is indirect, from Γ to M. The least direct gap lies at M."]}, "run_times": {"relaxation_and_ground_state": ["The learned potential PET-OMat, first guess at the structure, which DFT may not use (18 atoms): 15 s on 4 vCPUs (AMD EPYC).", "r²SCAN+U single point, 9 runs (18 atoms): from 11 s (48 k-points, light settings) to 49 s (75 k-points, spin-polarised) on 4 vCPUs (Intel Xeon), summing to 4.4 min.", "r²SCAN+U single point, 7 runs (spin-polarised): from 27 s (18 atoms, 256 k-points) to 1.7 min (72 atoms, 24 k-points, light settings) on 16 vCPUs (Intel Xeon), summing to 5.8 min.", "r²SCAN+U search for the lowest filling of the orbitals, 2 runs (18 atoms, 18 k-points, spin-polarised, light settings): 19 s to 2.1 min each on 4 vCPUs (Intel Xeon).", "r²SCAN+U relaxation (18 atoms, 75 k-points, spin-polarised, 5 steps): 31 s on 16 vCPUs (Intel Xeon).", "r²SCAN+U single point with band energies, 2 runs (18 atoms, 256 k-points, spin-polarised): 28 s (bands at 10 k-points) and 32 s (bands at 70 k-points) on 16 vCPUs (Intel Xeon).", "r²SCAN+U single point with band energies (18 atoms, 48 k-points, bands at 11 k-points, spin-polarised): 37 s on 4 vCPUs (Intel Xeon).", "r²SCAN+U+SOC single point with band energies, 2 runs (18 atoms, 48 k-points): 53 s (bands at 11 k-points) and 4.3 min (with a search for the band edges over many further k-points) on 16 vCPUs (Intel Xeon).", "Together these used 3.9 vCPU-hours."]}}